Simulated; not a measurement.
{"title": "A matched pair for the selective deposition of Mo: MoO₂Cl₂, with aniline as the inhibitor, on Mo(110) and on AlN", "precursor": "MoO₂Cl₂ [dichlorodioxomolybdenum]", "inhibitor": "aniline", "co-reactant": "H₂ [hydrogen]", "series": ["Selective deposition: MoO₂Cl₂ [dichlorodioxomolybdenum], after each inhibitor, on two surfaces. The first is bare Mo(110), and the second is AlN(0001), with NH₂ on three in four of the top Al atoms and NH₃ on the rest", "Selective deposition: MoO₂Cl₂ [dichlorodioxomolybdenum], after aniline, on two surfaces. The first is bare Mo(110), and the second is each member in turn"], "method": "Plane-wave PAW DFT, on periodic slabs. Learned potentials quenched any glass and proposed the poses and paths, and r²SCAN+rVV10 refined the lowest, so it gives the structures, bond lengths and charges. The other functionals' energies are single points on those structures, with hybrids only where the slab has a gap. A lower pose or path may exist, and only a few sorts of first reaction were searched. On a layer those were up to three sorts at what is left of the surface, and one attack on the inhibitor.", "known_errors": "Such calculations failed our test of whether they predict a measured selectivity. A kinetic rule, which we fixed beforehand, turned their energies into a call of growth on one surface, on the other, or with no selectivity. It was right for 22 of 50 published cases (44%), where always saying “no selectivity” is right for 25. Of the 25 selective cases it got 6 and had 3 backwards, and it called 9 of the other 25 selective. Where all the functionals agreed it was right for 19 of 38. On 24 further cases it got 11, as does that same guess. This tests the slabs, the energies and that rule together, and says nothing of any one energy's accuracy. The simpler comparisons of rates that are given here weren't tested themselves, and neither they nor the methods' agreement should be read as a forecast of whether or where a film grows. Each surface is one small, ideal patch, which is taken to stay as it is. A rate is that of the most reactive site that was found, however scarce, so a face with few such sites can seem as reactive as one with many. Steps, grain boundaries, dirt, later reactions, the precursor's decomposition in the gas and the growth of nuclei are left out, so a ratio of first steps' rates isn't a film's selectivity. This method's transition states missed our check against measurements: r²SCAN+rVV10 put 18 of 19, mostly of small molecules on silicon and metals, lower against the gas than experiments do, and was off by 0.38 eV on average (76% of their mean size, or 3.7 decades in a rate at 250 °C), and rev-vdW-DF2 by 0.30 eV (59%). A second check judged r²SCAN+rVV10's mean errors by pass marks that we fixed beforehand. Its measurements are mostly of small molecules, and its desorptions mostly of weakly bound ones, near 200 K. The 55 free-energy barriers to desorption from metals were 22% off, mostly too high, which passes, but is no better than guessing one value for all (rev-vdW-DF2 was 30% off, mostly too low, and misses). Without Au and Ag r²SCAN+rVV10's error is 32%, which would miss. The 31 on bare oxides and graphite were 18% off, which passes (rev-vdW-DF2 was 29% off, and misses). The 20 prefactors of desorption were 1.5 decades off, mostly too high, which only just passes, but is no better than guessing one value for all. The 16 free-energy barriers to a first reaction on metals were 26% off, mostly too low, which misses (rev-vdW-DF2 was 26% off, mostly too low, and misses). The 14 free-energy barriers to a layer's decomposition on metals were 51% off, mostly too high, which misses, and is no better than guessing one value for all (rev-vdW-DF2 was 50% off, and misses). The worst was four times too high, in a perfect layer that left its fragments no free site, and 3 more layers gave no value. The 10 chances that a precursor reacts at a collision were 4.2 decades off, too high in 8, which misses, and is no better than guessing one value for all (rev-vdW-DF2 was 4.0 decades off, too high in 8, and misses). About half of those references are our estimates from the dose that saturates a face, whereas the calculation is for its best site. The 12 chances that H₂ or CH₄ reacts at a collision with a metal were 1.6 decades off, too high in 12, which passes (rev-vdW-DF2 was 1.0 decades off, too high in 10, and passes). The 43 full layers' densities were 27% off, which misses. On metals the outcome was right for 42 of 43 molecules that react on heating, and 18 of 27 that leave whole, which misses. Another 5 of its slowest cases hadn't ended. No rate was checked for a precursor of Mo, Ru or Hf, on a native oxide, or for any precursor on a layer.", "definitions": "Energies are electronic ones, in eV, with no zero-point term. A binding energy, a top and a reaction energy count from the surface and the molecule apart, and are negative where they lie lower. A reaction's top is its highest saddle, or what stands in for one, and its products may lie higher still. Its barrier is that top above the whole molecule's bound state, as it's given. No barrier was searched between that state and the gas or a path's start, so the desorption barrier is taken as the binding's size. A reaction's values are those of the site where its path was followed, and its product may lie lower at another. A table of the fastest reaction's rates takes each method's own fastest at each temperature. Where an earlier saddle is given, though, it does lie between the gas and the bound state, and the top is the highest after it. But on a layer each reaction's way in from the gas was followed too, and gives the top where it's the harder step. A layer's loss counts from the intact layer, with any co-reactant apart. It's that of one of the better-held molecules, so a weaker one may go sooner, and the last ones later. A method that has no value for it is given r²SCAN+rVV10's in the fates. Those and the uptakes are a freshly dosed layer's, before any co-reactant. A star marks what is bound to the surface, and ·H a molecule or ligand that has taken up a hydrogen.", "rates": {"about": "Rates are by transition-state theory, from each named method's energies on r²SCAN+rVV10's structures, with a value for each temperature. The spread is the range of the methods' logarithms. rev-vdW-DF2 and optB88-vdW are close kin, so their agreement shows little. Gases are ideal, with their translation, rigid rotation, symmetry number and spin. Calculated vibrations are r²SCAN+rVV10's harmonic ones, of the whole molecule and of the surface's light atoms that it engages. A small imaginary one counts as real, and any under 50 cm⁻¹ is raised to that. Vibrations from the clean face are r²SCAN+rVV10's harmonic ones for the same sort of state without the inhibitor, so they leave out any entropy that crowding takes. Estimated vibrations come from a rule of ours, which turns a gas's rigid motions into soft vibrations and is fitted to calculated ones, so their prefactors are only typical ones. On 919 calculated states, most of them outside that fit, it misses the free energy's thermal part by 12% on average (about 13-fold in a rate at 280 °C), and by far more with bulky ligands, so it's shifted to match a like calculated state where there is one. Every site is taken to cover 0.2 nm², to match the calculated one, to ignore its neighbours and to trap each molecule that strikes it while it's empty. Desorption follows from that by detailed balance. Where an earlier saddle lies between the gas and the bound molecule, desorption has to cross that too. “At once” marks a constant over kT/h, about 10¹³ s⁻¹, where this theory fails and no spread is given. A reaction's rate is how fast an unreacted site is converted for good, if that were its only reaction. A product can fall back until its by-product leaves, or until a further step uses it up, which is assumed to take a second. Only the time that a site spends unreacted is counted, so a rate can exceed that step's. A reaction with no barrier, whose product lies below the bound molecule, is taken straight from the gas, with no wait as that molecule, so its rate is an upper limit. A layer's group that leaves as a molecule counts as lost only once it's in the gas. An H atom that splits off an arriving molecule on a metal is assumed not to return. The rate includes the wait for a molecule, so it can't exceed the collisions, and methods that all reach that limit may still differ on the barrier. Tunnelling, other conformers and a weakly bound molecule's free gliding are left out, so the spread isn't the whole error. These are single steps on an ideal face, and not rates of growth.", "celsius": [250, 400, 550], "pressures_Pa": {"precursor": 10, "inhibitor": 100, "co-reactant": 100}}, "surfaces": {"Mo(110)": {"is": "bare Mo(110)", "work_function_eV": {"r²SCAN+rVV10": 4.74}}, "AlN": {"is": "AlN(0001), with NH₂ on three in four of the top Al atoms and NH₃ on the rest", "note": "The slab is undoped, so the field of the crystal's spontaneous polarisation isn't screened by carriers. Its lowest empty level lies at its back, which narrows its gap and can take an adsorbate's electron.", "slab's_band_edges_from_the_vacuum_eV": {"r²SCAN+rVV10": {"highest_filled": -5.23, "lowest_empty": -2.35}, "HSE06-D3(BJ)": {"highest_filled": -5.87, "lowest_empty": -2.41}}}}, "precursor_on_the_clean_surfaces": {"Mo(110)": {"cell": "1.12 nm², 64 atoms before the gas, 3×3 k-points and 540 eV", "doubts": ["Some of these results are doubtful; see the notes after them."], "whole_molecule": {"held_by": "4 bonds between its Mo and the face's Mo, 4 bonds between its O and the face's Mo and 5 bonds between its Cl and the face's Mo", "shortest_distances_Å": {"its Mo to the face's Mo": 2.39, "its O to the face's Mo": 1.91, "its Cl to the face's Mo": 2.51}, "its_most_stretched_bond": "Mo–Cl, by 27%", "bader_charge_of_the_bound_molecule_e": -2.42, "binding_energy_eV": {"r²SCAN+rVV10": -5.06, "rev-vdW-DF2": -4.54, "optB88-vdW": -4.52, "spread": "0.54 eV (11%)"}, "vibrations": "calculated", "desorption": {"log10_prefactor_per_second_at_400_C": 17.6, "log10_rate_constant_per_second": {"r²SCAN+rVV10": [-30.1, -19.5, -12.7], "rev-vdW-DF2": [-25.1, -15.5, -9.5], "optB88-vdW": [-24.9, -15.4, -9.4], "spread": [5.2, 4.1, 3.3]}}}, "fastest_reaction_by_r²SCAN+rVV10_at_400_C": {"equation": "MoO₂Cl₂ → MoO₂Cl* + Cl*", "doubts": ["Some of these results are doubtful; see the notes after them."], "sort": "scission of its Mo–Cl bond", "bader_charge_of_the_gas's_atoms_at_its_end_e": -2.71, "reaction_energy_eV": {"r²SCAN+rVV10": -5.98, "rev-vdW-DF2": -5.35, "optB88-vdW": -5.3, "spread": "0.68 eV (11%)"}, "vibrations": "calculated", "notes_on_the_results": {"doubts": ["No barrier was found on the path to its product, so its rate is an upper limit.", "Its reaction energy is that of a lower form of the product, to which no way was calculated."]}}, "other_reactions": [{"equation": "MoO₂Cl₂ → MoOCl* + O* + Cl*, in which further bonds part too", "doubts": ["Some of these results are doubtful; see the notes after them."], "r²SCAN+rVV10": {"reaction_energy_eV": -6.15}, "notes_on_the_results": {"doubts": ["Another proposed path, which might be lower, came to nothing in DFT.", "One of its bonds parts where no saddle was located, so its saddle is that of another stage.", "Bonds other than its own changed too, and the energies include that."]}}], "notes_on_the_results": {"doubts": ["The bound molecule has a bond far longer than in the gas (Mo–Cl, by 27%), so it's only loosely called whole.", "The single point of the bound molecule has a force of 0.18 eV/Å, where the run that made its structure had 0.02. That run had no spin, and the single point has moments."]}}, "AlN": {"cell": "1.00 nm², 144 atoms before the gas, 1×1 k-points and 540 eV", "doubts": ["Some of these results are doubtful; see the notes after them."], "whole_molecule": {"held_by": "1 bond between its Mo and the face's N, 3 hydrogen bonds between its O and the face's H and 3 hydrogen bonds between its Cl and the face's H", "shortest_distances_Å": {"its Mo to the face's N": 1.78, "its O to the face's H": 1.53, "its Cl to the face's H": 2.18}, "its_most_stretched_bond": "Mo–Cl, by 15%", "bader_charge_of_the_bound_molecule_e": -0.87, "binding_energy_eV": {"r²SCAN+rVV10": -0.87, "rev-vdW-DF2": -0.64, "optB88-vdW": -0.75, "HSE06-D3(BJ)": -1.11, "ωB97M-V": -0.66, "spread": "0.47 eV (54%)"}, "vibrations": "calculated and estimated", "desorption": {"log10_prefactor_per_second_at_400_C": 13.4, "log10_rate_constant_per_second": {"r²SCAN+rVV10": [9.6, 10.4, 11.0], "rev-vdW-DF2": [9.9, 10.7, 11.2], "optB88-vdW": [9.8, 10.6, 11.1], "HSE06-D3(BJ)": [8.7, 9.8, 10.5], "ωB97M-V": [8.6, 9.7, 10.3], "spread": [1.3, 1.0, 0.9]}}}, "fastest_reaction_by_r²SCAN+rVV10_at_400_C": {"equation": "N–H* + MoO₂Cl₂ → N–MoO₂Cl* + HCl", "doubts": ["Some of these results are doubtful; see the notes after them."], "sort": "exchange of its Cl with the face's N–H", "lengths_at_its_top_Å": {"N–H, parting": 1.03, "Mo–Cl, parting": 2.46, "Mo–N, forming": 2.08}, "reaction_energy_with_the_by_product_in_the_gas_eV": {"r²SCAN+rVV10": -0.24, "rev-vdW-DF2": -0.18, "optB88-vdW": -0.26, "HSE06-D3(BJ)": -0.52, "ωB97M-V": -0.23, "spread": "0.34 eV (142%)"}, "the_same_with_the_product_settled_to_a_lower_form_which_the_rates_do_not_use_eV": {"r²SCAN+rVV10": -0.38, "rev-vdW-DF2": -0.3, "optB88-vdW": -0.39, "HSE06-D3(BJ)": -0.65, "ωB97M-V": -0.42, "spread": "0.35 eV (92%)"}, "desorption_barrier_of_the_by_product_eV": {"r²SCAN+rVV10": 0.94, "rev-vdW-DF2": 0.84, "optB88-vdW": 0.87, "HSE06-D3(BJ)": 1.0, "ωB97M-V": 0.77, "spread": "0.23 eV (24%)"}, "vibrations": "calculated", "log10_prefactor_per_second_at_400_C": 13.4, "notes_on_the_results": {"doubts": ["Its saddle is very loose, or another motion's.", "At its path's end the HCl has given its proton to another atom, so its desorption energy includes its forming again.", "A path with a saddle 0.17 eV lower was passed over, for its poorer product or its other stages."]}}, "other_reactions": [{"equation": "N–H* + MoO₂Cl₂ → N–MoOCl₂(OH)*", "doubts": ["Some of these results are doubtful; see the notes after them."], "r²SCAN+rVV10": {"earlier_saddle_on_the_way_to_the_bound_molecule_eV": -0.45, "reaction_energy_eV": -1.07}, "notes_on_the_results": {"doubts": ["At 400 °C its product mostly falls back.", "The bound molecule, or a like form of it, lies on its path, past a saddle at -0.45 eV in r²SCAN+rVV10. That saddle counts in the rate from the gas and in desorption, though another way in might be lower. The top that is given is the highest after it, and its vibrations are estimated.", "Its reaction energy is that of a lower form of the product, to which no way was calculated."]}}], "notes_on_the_results": {"doubts": ["2 of the face's protons moved to, or well towards, another atom under the bound molecule. The binding includes that, and no barrier to it was searched for."]}}}, "inhibitor_on_the_clean_surfaces": {"Mo(110)": {"cell": "1.12 nm², 64 atoms before the gas, 3×3 k-points and 510 eV", "whole_molecule": {"held_by": "10 bonds between its C and the face's Mo and 1 bond between its N and the face's Mo", "shortest_distances_Å": {"its C to the face's Mo": 2.2, "its N to the face's Mo": 2.3}, "its_most_stretched_bond": "C–C, by 5%", "bader_charge_of_the_bound_molecule_e": -0.97, "binding_energy_eV": {"r²SCAN+rVV10": -3.47, "rev-vdW-DF2": -3.16, "optB88-vdW": -2.94, "spread": "0.53 eV (15%)"}, "vibrations": "calculated", "desorption": {"log10_prefactor_per_second_at_400_C": 18.8, "log10_rate_constant_per_second": {"r²SCAN+rVV10": [-14.3, -6.9, -2.2], "rev-vdW-DF2": [-11.3, -4.6, -0.3], "optB88-vdW": [-9.2, -2.9, 1.0], "spread": [5.1, 4.0, 3.2]}}}, "fastest_reaction_by_r²SCAN+rVV10_at_400_C": {"equation": "aniline → NHPh* + H*, by N–H scission", "doubts": ["Some of these results are doubtful; see the notes after them."], "sort": "scission of its N–H bond", "lengths_at_its_top_Å": {"N–H, parting": 1.4}, "bader_charge_of_the_gas's_atoms_at_its_end_e": -1.69, "barrier_eV": {"r²SCAN+rVV10": 0.92, "rev-vdW-DF2": 0.9, "optB88-vdW": 0.92, "spread": "0.02 eV (2%)"}, "top_eV": {"r²SCAN+rVV10": -2.55, "rev-vdW-DF2": -2.26, "optB88-vdW": -2.02, "spread": "0.53 eV (21%)"}, "reaction_energy_eV": {"r²SCAN+rVV10": -3.72, "rev-vdW-DF2": -3.34, "optB88-vdW": -3.16, "spread": "0.56 eV (15%)"}, "vibrations": "calculated", "log10_prefactor_per_second_at_400_C": 13.5, "notes_on_the_results": {"doubts": ["By r²SCAN+rVV10 at 400 °C its H could return within a second, so its rate holds only if that H is carried off.", "Its reaction energy is that of a lower form of the product, to which no way was calculated."]}}, "log10_rate_of_the_fastest_reaction_per_site_per_second": {"r²SCAN+rVV10": [5.3, 5.3, 5.3], "rev-vdW-DF2": [5.3, 5.3, 5.3], "optB88-vdW": [5.3, 5.3, 5.3], "spread": [0.0, 0.0, 0.0]}, "other_reactions": [{"equation": "aniline → C₆H₆N* + H*, by C–H scission", "r²SCAN+rVV10": {"reaction_energy_eV": -3.48}}]}, "AlN": {"cell": "1.00 nm², 144 atoms before the gas, 1×1 k-points and 510 eV", "whole_molecule": {"held_by": "no bond or hydrogen bond, going by distances", "shortest_distances_Å": {"its H to the face's H": 2.3}, "bader_charge_of_the_bound_molecule_e": 0.01, "binding_energy_eV": {"r²SCAN+rVV10": -0.66, "rev-vdW-DF2": -0.56, "optB88-vdW": -0.74, "HSE06-D3(BJ)": -0.65, "ωB97M-V": -0.73, "spread": "0.18 eV (27%)"}, "vibrations": "calculated", "desorption": {"log10_prefactor_per_second_at_400_C": 16.4, "log10_rate_constant_per_second": {"r²SCAN+rVV10": [11.4, 12.5, 13.2], "rev-vdW-DF2": [12.3, "at once", "at once"], "optB88-vdW": [10.6, 11.9, 12.7], "HSE06-D3(BJ)": [11.5, 12.6, "at once"], "ωB97M-V": [10.7, 12.0, 12.8], "spread": [1.7, null, null]}}}, "fastest_reaction_by_r²SCAN+rVV10_at_400_C": {"equation": "NH₂* + aniline → NHPh* + NH₃", "doubts": ["Some of these results are doubtful; see the notes after them."], "sort": "condensation of its N–H with the face's N–H group", "lengths_at_its_top_Å": {"N–H, parting": 1.02, "H–N, forming": 2.5, "Al–N, forming": 3.63}, "barrier_eV": {"r²SCAN+rVV10": 1.91, "rev-vdW-DF2": 1.74, "optB88-vdW": 1.76, "HSE06-D3(BJ)": 1.92, "ωB97M-V": 1.87, "spread": "0.18 eV (9%)"}, "top_eV": {"r²SCAN+rVV10": 1.25, "rev-vdW-DF2": 1.18, "optB88-vdW": 1.02, "HSE06-D3(BJ)": 1.27, "ωB97M-V": 1.14, "spread": "0.25 eV (20%)"}, "reaction_energy_with_the_by_product_in_the_gas_eV": {"r²SCAN+rVV10": 0.35, "rev-vdW-DF2": 0.4, "optB88-vdW": 0.31, "HSE06-D3(BJ)": 0.28, "ωB97M-V": 0.33, "spread": "0.12 eV (34%)"}, "desorption_barrier_of_the_by_product_eV": {"r²SCAN+rVV10": 0.34, "rev-vdW-DF2": 0.3, "optB88-vdW": 0.36, "HSE06-D3(BJ)": 0.32, "ωB97M-V": 0.34, "spread": "0.06 eV (18%)"}, "vibrations": "calculated", "log10_prefactor_per_second_at_400_C": 12.0, "notes_on_the_results": {"doubts": ["A stretch of its way has no located saddle, and a higher one may lie there.", "Its saddle is very loose, or another motion's."]}}, "log10_rate_of_the_fastest_reaction_per_site_per_second": {"r²SCAN+rVV10": [-12.4, -9.5, -7.6], "rev-vdW-DF2": [-11.7, -9.0, -7.2], "optB88-vdW": [-10.1, -7.7, -6.2], "HSE06-D3(BJ)": [-12.6, -9.6, -7.7], "ωB97M-V": [-11.4, -8.7, -7.0], "spread": [2.5, 1.9, 1.5]}}}, "inhibitor_layers": {"Mo(110)": {"form": "a layer of C₆H₆N from aniline, held by N–Mo and C–Mo bonds (aniline → C₆H₆N* + ½ H₂)", "molecules_in_the_cell": 4, "molecules_per_nm2": 2.6, "height_Å": 2.8, "bonds_to_the_face": {"N–Mo": {"for_each_molecule": 2.2, "mean_Å": 2.29}, "C–Mo": {"for_each_molecule": 9.5, "mean_Å": 2.43}}, "share_of_the_face_hidden_from_above": 0.93, "widest_opening_from_above_Å": 1.1, "widest_opening_with_one_missing_Å": 4.7, "energy_of_adding_the_first_eV": {"r²SCAN+rVV10": -3.3, "rev-vdW-DF2": -3.06, "optB88-vdW": -2.84, "spread": "0.46 eV (14%)"}, "loss_by_H₂": {"equation": "C₆H₆N* + H₂ → aniline + H*", "doubts": ["Some of these results are doubtful; see the notes after them."], "top_eV": {"r²SCAN+rVV10": 1.12, "rev-vdW-DF2": 1.14, "optB88-vdW": 1.23, "spread": "0.11 eV (10%)"}, "note": "In r²SCAN+rVV10 its top is crossed far faster than this, and the rate is set by the escape of what leaves.", "reaction_energy_with_the_by_product_adsorbed_eV": {"r²SCAN+rVV10": -0.27, "rev-vdW-DF2": -0.11, "optB88-vdW": -0.04, "spread": "0.23 eV (85%)"}, "reaction_energy_with_the_by_product_in_the_gas_eV": {"r²SCAN+rVV10": 2.42, "rev-vdW-DF2": 2.2, "optB88-vdW": 2.02, "spread": "0.40 eV (17%)"}, "the_same_with_the_product_settled_to_a_lower_form_which_the_rates_do_not_use_eV": {"r²SCAN+rVV10": 2.03, "rev-vdW-DF2": 1.83, "optB88-vdW": 1.66, "spread": "0.37 eV (18%)"}, "vibrations": "calculated", "notes_on_the_results": {"doubts": ["A stretch of its way has no located saddle, and a higher one may lie there.", "One of its bonds parts where no saddle was located, so its saddle is that of another stage.", "The layer is crowded, in that its weakest molecule gains 0.5 eV less than a lone one in r²SCAN+rVV10. Any one molecule's loss can relieve that, so a fast loss may only thin the layer."]}}}, "AlN": {"no_layer": "No layer was built, since by r²SCAN+rVV10 the whole molecule leaves within a second even at 100 °C, and no reaction that was found would leave a lasting product within an hour at 1 kPa and up to 400 °C."}}, "precursor_on_a_full_layer": {"Mo(110)": {"cell": "1.54 nm², with 140 atoms in the slab and its layer, 2×2 k-points and a cutoff of 540 eV", "doubts": ["Some of these results are doubtful; see the notes after them."], "whole_molecule": {"held_by": "the charge that it has traded with the surface, with hydrogen bonding of its O to an inhibitor's H", "shortest_distances_Å": {"its O to an inhibitor's H": 1.97}, "height_of_its_Mo_above_the_undisturbed_layer's_highest_heavy_atom_Å": 2.9, "bader_charge_of_the_bound_molecule_e": -0.64, "binding_energy_eV": {"r²SCAN+rVV10": -1.15, "rev-vdW-DF2": -0.97, "optB88-vdW": -1.16, "spread": "0.19 eV (17%)"}, "vibrations": "estimated", "desorption": {"log10_prefactor_per_second_at_400_C": 16.4, "log10_rate_constant_per_second": {"r²SCAN+rVV10": [6.7, 8.9, 10.3], "rev-vdW-DF2": [8.4, 10.2, 11.3], "optB88-vdW": [6.6, 8.8, 10.2], "spread": [1.8, 1.4, 1.1]}}}, "fastest_reaction_by_r²SCAN+rVV10_at_400_C": {"equation": "[C₆H₅N]H* + MoO₂Cl₂ → [C₆H₅N]MoO₂Cl* + HCl, where the inhibitor's group is in square brackets", "sort": "an attack at the inhibitor's own N–H", "lengths_at_its_top_Å": {"N–H, parting": 1.59, "H–Cl, forming": 1.43, "Mo–N, forming": 1.98}, "barrier_eV": {"r²SCAN+rVV10": 1.6, "rev-vdW-DF2": 1.59, "optB88-vdW": 1.64, "spread": "0.05 eV (3%)"}, "top_eV": {"r²SCAN+rVV10": 0.45, "rev-vdW-DF2": 0.62, "optB88-vdW": 0.48, "spread": "0.17 eV (38%)"}, "reaction_energy_with_the_by_product_in_the_gas_eV": {"r²SCAN+rVV10": 0.08, "rev-vdW-DF2": 0.19, "optB88-vdW": 0.11, "spread": "0.11 eV"}, "desorption_barrier_of_the_by_product_eV": {"r²SCAN+rVV10": 0.6, "rev-vdW-DF2": 0.52, "optB88-vdW": 0.55, "spread": "0.08 eV (13%)"}, "vibrations": "estimated", "log10_prefactor_per_second_at_400_C": 11.5}, "log10_rate_of_the_fastest_reaction_per_site_per_second": {"r²SCAN+rVV10": [-3.3, -5.0, -4.3], "rev-vdW-DF2": [-7.8, -6.3, -5.3], "optB88-vdW": [-6.5, -5.3, -4.5], "spread": [4.5, 1.3, 1.0]}, "other_reactions": [{"equation": "MoO₂Cl₂ → MoOCl₂* + O*", "doubts": ["Some of these results are doubtful; see the notes after them."], "r²SCAN+rVV10": {"top_eV": -1.02, "reaction_energy_eV": -1.22}, "notes_on_the_results": {"doubts": ["At 400 °C its product mostly falls back.", "The search moved inhibitors by up to 1.8 Å across the face, and the energies include that. No barrier to those moves was calculated, so the layer may block more than this shows."]}}], "notes_on_the_results": {"doubts": ["The bound precursor is partly or wholly an ion, with no bond to the face or the layer. Such ions repel, so this binding holds only for about one to a cell, and doesn't show that they would fill the sites. No hybrid checked that transfer of charge, which semilocal functionals tend to overstate."]}}}, "precursor_on_a_layer_with_one_molecule_missing": {"Mo(110)": {"cell": "1.54 nm², with 127 atoms in the slab and its layer, 2×2 k-points and a cutoff of 540 eV", "not_searched": ["No further reaction was searched, since in the learned potential the precursor reacts freely with the face itself."], "whole_molecule": {"held_by": "bonding of its Mo to the face's Mo, bonding of its O to the face's Mo and bonding of its Cl to the face's Mo", "shortest_distances_Å": {"its Mo to the face's Mo": 2.38, "its O to the face's Mo": 2.07}, "height_of_its_Mo_above_the_undisturbed_layer's_highest_heavy_atom_Å": -0.3, "bader_charge_of_the_bound_molecule_e": -2.29, "binding_energy_eV": {"r²SCAN+rVV10": -5.66, "rev-vdW-DF2": -5.1, "optB88-vdW": -5.16, "spread": "0.56 eV (10%)"}, "vibrations": "estimated", "desorption": {"log10_prefactor_per_second_at_400_C": 18.2, "log10_rate_constant_per_second": {"r²SCAN+rVV10": [-35.3, -23.4, -15.8], "rev-vdW-DF2": [-29.9, -19.2, -12.4], "optB88-vdW": [-30.5, -19.6, -12.8], "spread": [5.4, 4.2, 3.4]}}}, "fastest_reaction_by_r²SCAN+rVV10_at_400_C": {"equation": "MoO₂Cl₂ → MoO₂Cl* + Cl*", "doubts": ["Some of these results are doubtful; see the notes after them."], "sort": "scission of its Mo–Cl bond", "lengths_at_its_top_Å": {"Mo–Cl, parting": 2.71}, "barrier_eV": {"r²SCAN+rVV10": 0.11, "rev-vdW-DF2": 0.15, "optB88-vdW": 0.15, "spread": "0.04 eV (36%)"}, "top_eV": {"r²SCAN+rVV10": -5.55, "rev-vdW-DF2": -4.96, "optB88-vdW": -5.02, "spread": "0.59 eV (11%)"}, "reaction_energy_eV": {"r²SCAN+rVV10": -5.62, "rev-vdW-DF2": -5.02, "optB88-vdW": -5.02, "spread": "0.60 eV (11%)"}, "vibrations": "from the clean face and estimated", "log10_prefactor_per_second_at_400_C": 13.2, "notes_on_the_results": {"doubts": ["By r²SCAN+rVV10 at 400 °C its product mostly falls back, so its rate rests on the assumed further step, and would be higher if that is quicker, as when its parts move apart on the metal or one of them desorbs."]}}, "log10_rate_of_the_fastest_reaction_per_site_per_second": {"r²SCAN+rVV10": [-0.4, -0.3, -0.3], "rev-vdW-DF2": [-0.8, -0.6, -0.5], "optB88-vdW": [-1.3, -1.0, -0.8], "spread": [0.9, 0.7, 0.5]}}}, "comparison": {"about": "These are calculated steps on ideal slabs, and no forecast of whether or where a film grows, even where the methods agree. A rule that we built on such steps called 22 of 50 published cases of selective deposition rightly (44%), where always saying “no selectivity” gets 25. What follows comes from the same states as the rates above. The precursor's uptake is how often an empty site gains it for at least a second. Where the bound molecule stays that long, every collision is assumed to count, less any that a calculated saddle before that state turns back. Otherwise it's the collisions times the chance of its likeliest reaction that leaves its central atom there. It has a range where a product can fall back or carry that atom off, or where the whole molecule, if it ignored its neighbours, would fill most sites but leaves within a second, as the further step that uses that state up takes a second or no time. Where r²SCAN+rVV10 has a by-product leave within that second, its calculated exit is the further step, and gives no range. By our own criterion the inhibitor stays where a lone molecule takes the layer's form within 100 s at 100 Pa, and then can't return to the gas within a second. A form that loses an H to a metal, or an acidic one to a bare metallic nitride's N or a metal's adsorbed O (whose hop to the metal is assumed), stays instead unless it's over 0.2 eV uphill in free energy, with that H adsorbed or gone as H₂ at 0.1 Pa, and always where we lack the H's energy. The layer is then taken to be complete, unless heat removes one of its molecules, or takes one over the top of a scission on a metal (other than a β hydrogen's), within a second, which may only thin it, and the precursor then has no rate. Nor has it where a form that wouldn't last crosses such a top, or loses one of two fragments other than H, sooner than it returns to the gas. Otherwise, where no form stays the surface is taken to be clean, though a few molecules may still break there, and where only another form does, whose layer wasn't calculated, the precursor has no rate. A layer is full by our own cut-off on what a further molecule gains, and a missing molecule's site is as it was before the inhibitor came. Further bonds, cross-links and reactions of a molecule's leftover ligands are left out, and only a few sorts of loss were searched. A form that has given off a by-product is assumed not to return, though on a hydroxylated oxide it might, by taking a neighbouring OH's proton.", "the_inhibitor's_fate": {"Mo(110)": {"note": "These leave out its decomposition, which has no calculated rate.", "r²SCAN+rVV10": ["stays unless it decomposes", "stays unless it decomposes", "stays unless it decomposes"], "rev-vdW-DF2": ["stays unless it decomposes", "stays unless it decomposes", "stays unless it decomposes"], "optB88-vdW": ["stays unless it decomposes", "stays unless it decomposes", "stays unless it decomposes"]}, "AlN": {"r²SCAN+rVV10": ["reacts too slowly to stay", "reacts too slowly to stay", "reacts too slowly to stay"], "rev-vdW-DF2": ["reacts too slowly to stay", "reacts too slowly to stay", "reacts too slowly to stay"], "optB88-vdW": ["reacts too slowly to stay", "reacts too slowly to stay", "reacts too slowly to stay"], "HSE06-D3(BJ)": ["reacts too slowly to stay", "reacts too slowly to stay", "reacts too slowly to stay"], "ωB97M-V": ["reacts too slowly to stay", "reacts too slowly to stay", "reacts too slowly to stay"]}}, "log10_of_the_precursor's_uptake_on_Mo(110)_over_that_on_AlN": {"without the inhibitor": {"r²SCAN+rVV10": ["2.1 to 5.4", "2.9 to 5.5", "3.4 to 5.5"], "rev-vdW-DF2": ["3.9 to 7.1", "4.4 to 6.8", "4.6 to 6.6"], "optB88-vdW": ["3.0 to 6.0", "3.7 to 5.9", "4.0 to 5.9"], "spread": [1.8, 1.5, 1.2]}}, "at_400_C": {"the inhibitor": "By r²SCAN+rVV10, on Mo(110) the inhibitor stays unless it decomposes, and on AlN it reacts too slowly to stay. On Mo(110) no rate is given for the layer's loss by heat. The film's own surface is like Mo(110), so in this model further doses of the inhibitor would fare on the film as they do there.", "without the inhibitor": "By r²SCAN+rVV10, on Mo(110) the precursor binds by 5.1 eV and stays, and is assumed to be taken up at every collision, which is an upper limit, as any barrier on its way in is left out. On Mo(110) its bound state already has a bond far longer than in the gas, and so is partly reacted. On AlN the precursor is taken up by reacting (N–H* + MoO₂Cl₂ → N–MoO₂Cl* + HCl), at about 10^-1 s⁻¹, or at about 10^1 s⁻¹ if the product of another path (N–H* + MoO₂Cl₂ → N–MoOCl₂(OH)*), which can fall back, is used up at once. On AlN part of that reaction's way has no calculated top, so the rate may be too high. On AlN that reaction may have an easier way than the one that is given, so the rate may be too low. Its calculated uptake is at least tenfold faster on Mo(110) by all 3 methods."}}, "run_times": {"about": "Measured hours of all the calculations that this pair draws on, most of which other records share. A card is a GPU.", "programs": ["dft", "dft", "PET-MAD-S 1.6.0", "simple-dftd3 1.7"], "r²SCAN+rVV10": {"core_hours": 974.31, "card_hours": 1.18}, "rev-vdW-DF2": {"core_hours": 135.52}, "optB88-vdW": {"core_hours": 126.05}, "HSE06-D3(BJ)": {"core_hours": 1.58, "card_hours": 0.11}, "ωB97M-V": {"core_hours": 9.83, "card_hours": 0.17}, "searches, and other runs": {"core_hours": 351.99, "card_hours": 0.25}}}